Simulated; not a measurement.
{"formula": "CsTlCl3", "space_group": "I4/m", "property": "spin–orbit splittings at the band edges", "method": {"name": "r²SCAN with spin–orbit coupling", "program": "dft", "known_error": "In our tests on 11 semiconductors with no atom heavier than tellurium, r²SCAN's split-off energies were typically 5% under the measured ones (in Carrier and Wei, arXiv:cond-mat/0403409), while its gaps are usually too narrow, and its spin splittings have had only one test against measurement (Sakano et al., arXiv:1205.3005)."}, "notes": ["The bands, and so the gap, were made self-consistent with spin–orbit coupling, with no atom moved.", "The crystal has an inversion, which with time reversal keeps every level twofold, so no band's spins are split.", "Coordinates of k are in the reciprocal axes of the conventional cell.", "The remaining notes are on the crystal's structure and ground state.", "The gap of a halide in r²SCAN+rVV10 is typically 25 to 35% too narrow, by our tests."], "values": {"r²SCAN_gap_without_the_coupling_eV": 1.34, "r²SCAN_gap_with_the_coupling_eV": 1.31, "valence_top_at": "zone-boundary point k = (0, 0, 1)", "conduction_bottom_at": "zone-boundary point k = (0.5, 0, 0.5)", "valence_spin_splitting_meV": 0, "valence_spin_splitting_coefficient_α_eV_Å": 0, "conduction_spin_splitting_meV": 0, "conduction_spin_splitting_coefficient_α_eV_Å": 0}, "measured": ["Measured on CsTlCl3 (perovskite): optical gap 2.5 eV (approximate value)."], "structure": {"cell": {"a": 7.719, "c": 11.247}, "sites": [["Cs", "4d", 0, 0.5, 0.25], ["Tl", "2a", 0, 0, 0], ["Tl", "2b", 0, 0, 0.5], ["Cl", "4e", 0, 0, 0.2329], ["Cl", "8h", 0.1796, 0.2843, 0]], "relaxed_in": "r²SCAN+rVV10", "starting_structure": "a calculated one from the Open Quantum Materials Database"}, "ground_state": {"method": "r²SCAN+rVV10", "program": "dft", "energy_above_hull_meV_per_atom": 13, "magnetic_order": "none"}, "notes_on_the_results": {"notes": ["Without the coupling, neither edge is a threefold level that lies clear of the other bands, so no split-off energy is given.", "The remaining notes are on the crystal's structure and ground state.", "The crystal's relaxation began in space group P-1 with 10 atoms in the primitive cell, and ended within 0.03 Å of the higher symmetry of space group I4/m."]}, "run_times": {"this_property": ["r²SCAN single point (10 atoms, 3×3×3 k-mesh): 12 s on 4 vCPUs (Intel Xeon).", "r²SCAN single point (10 atoms, 5×5×5 k-mesh): 4 s on 16 vCPUs (AMD EPYC).", "r²SCAN single point with band energies, 2 runs (10 atoms, 3×3×3 k-mesh): 5 s (bands at 155 k-points) and 12 s (bands at 95 k-points) on 16 vCPUs.", "r²SCAN single point with band energies, 2 runs (10 atoms, 3×3×3 k-mesh): 10 s (bands at 15 k-points) and 14 s (bands at 30 k-points) on 4 vCPUs (Intel Xeon).", "r²SCAN+SOC single point with band energies (10 atoms, 3×3×3 k-mesh, with a search for the band edges over many further k-points): 22 s on 16 vCPUs (Intel Xeon).", "Together these used 14 vCPU-minutes."]}}